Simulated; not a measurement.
{"formula": "SrGeRuO5", "space_group": "C2/c", "property": "Mössbauer parameters", "of": {"nucleus": "99Ru"}, "method": {"name": "r²SCAN", "program": "dft", "known_error": "In our tests its isomer shifts missed 11 measured ones by 0.06 mm/s on average, of a range of 1.9."}, "notes": ["The parameters are for atoms at rest. Velocities are for the γ ray of 89.4 keV. The coupling is eQVzz, for the excited level's tabulated quadrupole moment Q of +231 mb (Stone, IAEA, INDC(NDS)-0833, 2021).", "The hyperfine field rests on the calculated magnetic order, leaves out its orbital and dipolar parts, which can be as large, and isn't given as a value. In our tests on two oxides, with parallel spins, it was 0.9 and 2.9 times the measured one.", "The isomer shift is against Ru metal, from the density at the nucleus by a straight line that is fitted to the measured shifts of 11 sites. Four of those are complex ions, which we calculated in salts of our own choice. We haven't compared this nucleus's calculated couplings with measured ones.", "The gradients are those of the magnetic state, whose order, uneven filling of the orbitals or slight distortion can give a site a gradient or an asymmetry that the structure's symmetry forbids.", "The gradient at Ru depends on how its open d shell is filled, which spin–orbit coupling, left out here, can change. In our tests on four salts of Fe with nearly degenerate d orbitals, the splittings were mostly 1.6 to 3 times too large.", "The remaining notes are on the crystal's structure and ground state.", "r²SCAN can choose the wrong magnetic order, or give one to a crystal that really has none."], "caution": "The crystal's structure or ground state is in some doubt; see the notes after the results.", "values": {"sites": {"Ru": {"isomer_shift_mm_per_s": -0.31, "quadrupole_coupling_mm_per_s": 0.41, "Vzz_1e21_V_per_m2": 5.27, "asymmetry": 0.31, "Vzz_axis": "at 21° to its shortest bond (to O)", "contact_hyperfine_field_T": null}}}, "structure": {"cell": {"a": 6.83, "b": 9.164, "c": 7.175, "beta": 113.78}, "sites": [["Sr", "4e", 0, 0.3362, 0.25], ["Ge", "4e", 0, 0.6902, 0.25], ["Ru", "4a", 0, 0, 0], ["O", "4e", 0, 0.0543, 0.25], ["O", "8f", 0.1064, 0.2061, 0.6067], ["O", "8f", 0.1878, 0.4298, 0.9231]], "relaxed_in": "r²SCAN", "starting_structure": "a calculated one from the Alexandria database"}, "ground_state": {"method": "r²SCAN", "program": "dft", "energy_above_hull_meV_per_atom": 18, "magnetic_order": "antiferromagnetic"}, "notes_on_the_results": {"notes": ["At Ru the calculation gives a contact hyperfine field of size 28.8 T.", "By Löwdin's projections, Ru's d orbitals hold 6.20 electrons, and dxy + dx²−y² − (dxz + dyz)/2 − dz² is +0.49, with z along the axis of Vzz. These counts move charge from anions to cations, so they compare only between sites with like neighbours, and to about 0.03 electron. A positive imbalance makes Vzz more positive, but uneven p orbitals, which aren't counted, often outweigh it.", "The remaining notes are on the crystal's structure and ground state.", "Without a U, the gap in r²SCAN of a compound with moments on an open d shell can be several times too narrow.", "The ground state leaves out spin–orbit coupling, which is strong on Ru, and can change or remove the moments, and with them the order and any gap."]}, "run_times": {"this_property": ["r²SCAN single point with electric field gradients (32 atoms, 96 k-points, spin-polarised): 37 s on 16 vCPUs (AMD EPYC).", "r²SCAN single point (32 atoms, 96 k-points, spin-polarised): 32 s on 16 vCPUs (AMD EPYC).", "Together these used 18 vCPU-minutes."]}}